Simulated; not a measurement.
{"formula": "AgAu2In2", "space_group": "P4/mbm", "property": "electric field gradients and quadrupole couplings", "method": {"name": "r²SCAN", "program": "dft", "known_error": "These runs use's own PAW data, which differ from the ground state's."}, "notes": ["The gradients are for atoms at rest. Vzz is the tensor's principal value of largest size. A coupling is the size of eQVzz/h, for the isotope's tabulated quadrupole moment Q (Stone, IAEA, INDC(NDS)-0833, 2021).", "Spin–orbit coupling is left out, which can move the gradients at and beside Au and In. In our tests it moved some heavy elements' by next to nothing, and Bi's in Bi₂Se₃ by over half."], "caution": "Some of these results are doubtful; see the notes after them.", "values": {"sites": {"Ag": {"Vzz_1e21_V_per_m2": 8.91, "asymmetry": 0.0}, "Au": {"Vzz_1e21_V_per_m2": 8.18, "asymmetry": 0.57, "Vzz_axis": "along c", "isotope": "197Au", "quadrupole_coupling_size_MHz": 108, "highest_NQR_line_MHz": 57.0}, "In": {"Vzz_1e21_V_per_m2": 8.08, "asymmetry": 0.38, "isotope": "115In", "quadrupole_coupling_size_MHz": 151, "highest_NQR_line_MHz": 24.8}}}, "structure": {"cell": {"a": 7.449, "c": 3.724}, "sites": [["Ag", "2a", 0, 0, 0], ["Au", "4g", 0.1393, 0.6393, 0], ["In", "4h", 0.3358, 0.8358, 0.5]], "relaxed_in": "r²SCAN", "starting_structure": "a calculated one from the Alexandria database"}, "ground_state": {"method": "r²SCAN", "program": "dft", "energy_above_hull_meV_per_atom": 102, "magnetic_order": "none"}, "notes_on_the_results": {"notes": ["At Au, a coarser mesh of k-points changes the gradient by 10%.", "By Löwdin's projections in the DFT code, Au's d orbitals hold 9.66 electrons, and dxy + dx²−y² − (dxz + dyz)/2 − dz² is +0.02, with z along the axis of Vzz. These counts move charge from anions to cations, so they compare only between sites with like neighbours, and to about 0.03 electron. A positive imbalance makes Vzz more positive, but uneven p orbitals, which aren't counted, often outweigh it.", "The gradient at Au is less sure than the known error says. Those of linear gold(I) were 11 to 38% too small, and those of square-planar gold(III) up to 1.9 mm/s off, most of all where the measured one is near zero.", "At Ag and In, a coarser mesh of k-points may change the gradient by up to a quarter, or by 0.04 × 10²¹ V/m² where it is small.", "The remaining notes are on the crystal's structure and ground state.", "Another structure of this formula, one from Alexandria in space group Pmmn, lies 71 meV per atom below the crystal."]}, "run_times": {"this_property": ["r²SCAN single point with electric field gradients (10 atoms, 1,944 k-points): 1.9 min on 4 vCPUs (Intel Xeon).", "r²SCAN single point with electric field gradients on a coarser k-mesh as a check (10 atoms, 900 k-points): 36 s on 4 vCPUs (Intel Xeon).", "r²SCAN single point (10 atoms, 448 k-points): 97 s on 4 vCPUs (Intel Xeon).", "Together these used 17 vCPU-minutes."]}}